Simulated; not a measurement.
{"material": "amorphous SiO₂/largely crystalline HfO₂ with an oxide layer of 50% B and 50% P", "family": "dipole layers between amorphous silica and largely crystalline hafnia", "design": {"dopant": "P", "codopant": "B", "share": 50}, "added_cations_1e14_per_cm2": {"B": 3.63, "P": 3.63}, "method": "Learned potentials made this structure. NEP89 quenched the two films, and PET-MAD relaxed them, and then, with every mass set to 25 u, melted the middle of the stack at 5000 K, held it at 3200 K for 4.5 ps, cooled it to 1400 K in 9 ps and then to 100 K, and relaxed it. r²SCAN at 500 eV (PAW, Γ point, dipole correction) then relaxed it for up to 12 steps, towards 0.12 eV/Å. Atoms tagged 0 stayed where the potentials put them, and those tagged 2 moved as one body. The undoped stacks' and crystalline oxides' values were calculated beforehand in the DFT code, with the same PAW files. A threshold shift is the vacuum step of a blank, which is the same stack with a layer of HfO₂, less this stack's. In trials with P alone, no chain of bonds joined the silica to the hafnia in 3 of 16 cells. The shift of such a cell is that of two separate faces with the oxide between them, and not of a bonded gate stack.", "check_against_measurements": "This method missed its check: for six elements, differences between mean shifts were 0.32 V off, where 0.25 was allowed and predicting no change gives 0.44. That supports a large change's direction, and not its size. The other quantities are unchecked. No measured shift was compared for B. No measured shift was compared for P.", "limits": "There is no silicon channel, gate metal or fixed charge, and the layer was put at the interface by hand. The potentials have no explicit long-range electrostatics. PET-MAD's energies favour large dipoles more than r²SCAN's do, so it probably exaggerates differences between layers. The slab's free faces can set its gap. The melt's height is fixed by an assumed volume for each oxide, which the added thickness mostly repeats.", "note": "This is one small glass. Its step scatters from glass to glass by 0.6 to 1.2 V, depending on the layer, so only the mean of many is a prediction. A state's shares are as the DFT code divides it among the atoms, and another division would give other shares.", "zero_of_the_shifts": "The blank only adds HfO₂ to HfO₂, which should shift nothing, yet its vacuum step lies 0.26 ± 0.05 V from that of the stack with no layer, for an unknown cause. So the zero of these shifts is unsure by about that much, and those from the blank were mostly more negative than the measured ones.", "threshold_shift_of_all_cells_V": {"mean": -0.343, "standard_error": 0.113, "cells": 126, "mean_from_the_stack_with_no_layer": -0.078}, "left_out_of_the_mean_because": "the gap was under 0.2 eV", "r2SCAN": {"vacuum_step_hafnia_less_silica_eV": -3.822, "slab_gap_eV": 0.033, "highest_filled_state_shares": {"Si": 0.04, "O": 0.96, "Hf": 0.0, "P": 0.0, "B": 0.0}, "lowest_empty_state_shares": {"Si": 0.0, "O": 0.42, "Hf": 0.58, "P": 0.0, "B": 0.0}, "threshold_shift_V": 1.981, "largest_force_left_eV_per_angstrom": 0.249, "dopants": {"B": {"effective_coordination_number": 2.98, "oxygen_bond_angstrom": 1.383, "share_of_its_oxygens_on_Si": 0.36, "share_of_its_oxygens_on_Hf": 0.64}, "P": {"effective_coordination_number": 3.95, "oxygen_bond_angstrom": 1.536, "share_of_its_oxygens_on_Si": 0.0, "share_of_its_oxygens_on_Hf": 0.93}}, "Si_O_Si_bridges": 45, "oxygens_on_one_Si": 6, "O_O_bonds": 0}, "structure_from_the_learned_potentials": {"cell_angstrom": [10.5, 10.5, 30.0], "elements": "Si O O O O Si Si O O O Si O Si O O Si Si O Si Si O O O O O O O Si O O Si O O O O O O O Si O Si Si O O Si O Si O O O O Si O O O O Si O O O Si O O Si O O Si O O Si Si Si O O O O Hf O O Hf Hf O O O O O Hf O O O O O Hf O O O Hf O O O O O O Hf O O Hf Hf Hf O O O O O Hf O O Hf Hf Hf O O Hf O O Hf O O O O Hf Hf O O Hf O Hf O Hf Hf O Hf Hf O P O O O O O B B O P P O O O O O O P B O O B O O", "tags": "111110100100100011010101010011010011110010011010100100100001111001011011112111211211121112121122212211112122121221111112222221212122112222122222111111111111111111111111", "positions_angstrom": [[9.122, 4.709, 12.639], [6.015, 9.767, 12.819], [2.551, 9.067, 11.817], [8.835, 1.301, 13.507], [9.048, 5.716, 13.959], [1.683, 9.349, 6.131], [0.126, 6.278, 10.367], [3.358, 4.165, 8.727], [4.925, 0.256, 5.889], [7.957, 8.864, 11.844], [9.61, 0.079, 6.316], [5.833, 0.377, 8.356], [3.79, 2.403, 11.677], [0.012, 7.313, 9.008], [5.95, 8.423, 5.56], [5.747, 9.278, 8.626], [7.876, 2.016, 10.152], [5.342, 5.124, 11.669], [7.364, 8.308, 6.404], [6.304, 3.813, 11.734], [2.105, 6.207, 7.975], [10.16, 4.341, 16.047], [8.967, 1.576, 6.138], [10.154, 3.442, 12.868], [4.511, 8.769, 7.68], [5.696, 9.039, 10.22], [7.072, 8.589, 7.987], [4.584, 9.181, 6.086], [9.27, 2.005, 10.967], [3.137, 3.844, 12.174], [1.116, 0.447, 8.436], [5.337, 2.556, 12.193], [8.209, 4.13, 6.828], [3.106, 8.949, 5.408], [7.052, 7.445, 13.999], [3.211, 6.549, 12.711], [6.93, 3.314, 10.351], [7.122, 0.679, 10.682], [8.014, 2.541, 7.06], [8.266, 6.064, 8.728], [7.32, 8.9, 13.367], [0.682, 6.831, 7.603], [0.907, 7.991, 6.525], [0.614, 0.755, 12.37], [6.672, 9.77, 11.284], [1.533, 2.036, 8.421], [9.915, 1.859, 12.436], [8.243, 2.182, 8.632], [1.23, 5.097, 10.029], [2.145, 10.183, 7.443], [6.48, 2.259, 6.652], [1.901, 0.073, 11.564], [10.131, 0.107, 7.873], [10.202, 5.732, 6.947], [7.589, 4.121, 12.674], [7.892, 6.78, 6.234], [8.597, 5.654, 7.178], [3.987, 2.076, 7.461], [8.492, 9.428, 5.996], [0.902, 7.212, 11.462], [4.035, 5.147, 12.67], [3.267, 6.728, 10.222], [9.462, 5.56, 11.296], [5.31, 1.259, 7.093], [0.48, 10.253, 5.437], [3.682, 2.125, 10.084], [3.064, 2.584, 8.66], [1.429, 0.036, 9.997], [3.074, 1.047, 12.188], [2.675, 5.5, 9.294], [2.499, 7.447, 11.531], [7.845, 6.325, 14.841], [5.005, 7.035, 18.214], [6.329, 8.656, 16.887], [1.948, 9.244, 22.778], [7.353, 7.196, 19.001], [8.922, 6.167, 20.202], [8.656, 5.114, 18.483], [8.946, 9.244, 22.777], [2.509, 7.81, 20.92], [1.899, 4.585, 19.97], [3.698, 8.918, 24.591], [0.13, 5.257, 20.855], [3.642, 5.296, 20.921], [0.152, 0.108, 20.918], [1.943, 1.271, 22.576], [8.238, 8.617, 17.78], [1.739, 2.715, 20.24], [5.5, 9.487, 19.002], [5.447, 3.992, 22.777], [6.182, 2.287, 19.53], [8.948, 3.996, 22.78], [5.378, 6.229, 20.388], [2.223, 4.906, 16.183], [3.696, 1.225, 24.531], [0.196, 6.477, 24.541], [3.698, 10.356, 23.06], [1.859, 9.171, 19.616], [7.197, 6.476, 24.536], [1.948, 3.995, 22.775], [9.29, 2.492, 19.443], [7.135, 0.055, 20.986], [4.35, 7.893, 20.678], [5.343, 0.604, 20.214], [0.2, 3.666, 24.59], [4.745, 4.639, 16.503], [5.446, 7.771, 24.167], [0.196, 10.358, 23.061], [6.848, 5.661, 17.525], [7.196, 3.666, 24.592], [3.732, 1.079, 18.855], [0.196, 8.919, 24.59], [8.944, 1.272, 22.58], [3.775, 9.055, 17.233], [3.418, 0.697, 16.952], [7.145, 3.393, 17.6], [3.084, 2.677, 16.543], [8.888, 0.818, 20.351], [9.22, 3.246, 17.685], [8.946, 7.772, 24.167], [8.948, 6.523, 22.582], [3.698, 6.475, 24.539], [5.446, 2.52, 24.166], [5.444, 1.271, 22.58], [0.196, 1.225, 24.533], [1.976, 0.808, 20.195], [7.195, 8.917, 24.591], [0.683, 4.381, 18.163], [5.444, 6.519, 22.583], [1.899, 6.681, 19.369], [8.947, 2.52, 24.166], [1.946, 7.773, 24.17], [1.175, 0.744, 18.225], [5.839, 4.632, 19.036], [0.197, 5.11, 23.067], [5.448, 9.242, 22.774], [3.698, 5.109, 23.065], [7.198, 1.224, 24.537], [1.004, 8.056, 18.206], [7.197, 5.108, 23.065], [1.946, 6.523, 22.586], [1.947, 2.52, 24.162], [7.198, 10.358, 23.063], [3.697, 3.666, 24.59], [3.375, 4.091, 16.95], [10.314, 9.46, 17.033], [3.263, 4.369, 18.416], [3.622, 10.469, 21.049], [8.251, 6.897, 16.348], [9.789, 7.759, 19.082], [6.361, 3.37, 18.778], [6.025, 1.789, 15.437], [7.206, 5.511, 20.994], [0.756, 5.084, 16.769], [0.44, 0.416, 16.907], [4.621, 4.966, 14.158], [5.722, 3.024, 14.986], [9.896, 1.49, 16.652], [7.314, 1.327, 15.313], [5.092, 0.976, 16.034], [1.601, 0.294, 15.91], [5.116, 8.561, 17.834], [8.097, 0.659, 14.427], [8.404, 10.278, 18.72], [0.646, 6.596, 16.81], [5.417, 4.366, 15.107], [8.125, 9.763, 14.491], [6.73, 5.231, 15.445]]}, "structure_after_r2SCAN": {"cell_angstrom": [10.5, 10.5, 30.0], "elements": "Si O O O O Si Si O O O Si O Si O O Si Si O Si Si O O O O O O O Si O O Si O O O O O O O Si O Si Si O O Si O Si O O O O Si O O O O Si O O O Si O O Si O O Si O O Si Si Si O O O O Hf O O Hf Hf O O O O O Hf O O O O O Hf O O O Hf O O O O O O Hf O O Hf Hf Hf O O O O O Hf O O Hf Hf Hf O O Hf O O Hf O O O O Hf Hf O O Hf O Hf O Hf Hf O Hf Hf O P O O O O O B B O P P O O O O O O P B O O B O O", "tags": "111110100100100011010101010011010011110010011010100100100001111001011011112111211211121112121122212211112122121221111112222221212122112222122222111111111111111111111111", "positions_angstrom": [[9.069, 4.616, 12.558], [5.926, 9.698, 12.834], [2.427, 8.987, 11.867], [8.842, 1.233, 13.546], [9.023, 5.6, 13.9], [1.683, 9.349, 6.131], [0.037, 6.211, 10.284], [3.358, 4.165, 8.727], [4.925, 0.256, 5.889], [7.981, 8.976, 11.96], [9.61, 0.079, 6.316], [5.833, 0.377, 8.356], [3.732, 2.326, 11.668], [0.012, 7.313, 9.008], [5.95, 8.423, 5.56], [5.747, 9.278, 8.626], [7.806, 1.984, 10.123], [5.24, 5.063, 11.63], [7.364, 8.308, 6.404], [6.223, 3.762, 11.684], [2.105, 6.207, 7.975], [10.068, 3.891, 15.992], [8.967, 1.576, 6.138], [10.108, 3.372, 12.856], [4.511, 8.769, 7.68], [5.717, 9.005, 10.228], [7.072, 8.589, 7.987], [4.584, 9.181, 6.086], [9.177, 1.959, 10.985], [3.039, 3.748, 12.162], [1.116, 0.447, 8.436], [5.27, 2.514, 12.194], [8.209, 4.13, 6.828], [3.106, 8.949, 5.408], [7.118, 7.462, 14.047], [3.089, 6.447, 12.735], [6.832, 3.265, 10.303], [7.041, 0.678, 10.72], [8.014, 2.541, 7.06], [8.266, 6.064, 8.728], [7.267, 8.951, 13.438], [0.682, 6.831, 7.603], [0.907, 7.991, 6.525], [0.564, 0.699, 12.362], [6.643, 9.754, 11.313], [1.533, 2.036, 8.421], [9.874, 1.802, 12.414], [8.243, 2.182, 8.632], [1.209, 5.07, 9.997], [2.145, 10.183, 7.443], [6.48, 2.259, 6.652], [1.848, 0.005, 11.559], [10.131, 0.107, 7.873], [10.202, 5.732, 6.947], [7.518, 4.057, 12.627], [7.892, 6.78, 6.234], [8.597, 5.654, 7.178], [3.987, 2.076, 7.461], [8.492, 9.428, 5.996], [0.79, 7.112, 11.462], [3.928, 5.06, 12.619], [3.221, 6.709, 10.27], [9.405, 5.446, 11.233], [5.31, 1.259, 7.093], [0.48, 10.253, 5.437], [3.654, 2.081, 10.082], [3.064, 2.584, 8.66], [1.414, 0.009, 9.996], [3.031, 0.966, 12.196], [2.675, 5.5, 9.294], [2.376, 7.366, 11.551], [7.832, 6.212, 14.767], [4.965, 6.721, 18.185], [6.393, 8.237, 16.867], [1.901, 8.91, 22.683], [7.342, 6.794, 18.94], [8.865, 5.592, 19.944], [8.498, 4.632, 18.232], [8.899, 8.91, 22.682], [2.429, 7.661, 20.842], [1.879, 4.252, 19.901], [3.651, 8.584, 24.496], [0.069, 4.819, 20.768], [3.664, 4.843, 20.846], [0.12, -0.241, 20.847], [1.896, 0.938, 22.482], [8.3, 8.182, 17.732], [1.832, 2.367, 20.137], [5.516, 9.135, 18.963], [5.4, 3.659, 22.682], [5.949, 2.001, 19.447], [8.901, 3.662, 22.685], [5.322, 5.874, 20.333], [2.112, 4.354, 16.041], [3.649, 0.892, 24.436], [0.149, 6.144, 24.447], [3.651, 10.023, 22.965], [1.847, 8.866, 19.336], [7.15, 6.142, 24.441], [1.901, 3.662, 22.68], [8.976, 2.078, 19.057], [7.104, -0.196, 20.875], [4.257, 7.525, 20.62], [5.28, 0.265, 20.143], [0.152, 3.332, 24.495], [4.674, 4.488, 16.403], [5.4, 7.438, 24.072], [0.149, 10.025, 22.966], [6.718, 5.384, 17.414], [7.148, 3.333, 24.497], [3.675, 0.633, 18.7], [0.149, 8.586, 24.495], [8.898, 0.939, 22.485], [3.915, 8.753, 17.061], [3.672, 0.366, 16.786], [6.797, 3.056, 17.437], [3.334, 2.344, 16.505], [8.867, 0.489, 20.186], [8.837, 2.67, 17.222], [8.899, 7.439, 24.073], [8.901, 6.19, 22.488], [3.651, 6.142, 24.444], [5.399, 2.187, 24.071], [5.397, 0.938, 22.486], [0.149, 0.892, 24.438], [1.908, 0.459, 20.067], [7.148, 8.584, 24.496], [0.654, 4.071, 18.138], [5.398, 6.186, 22.488], [1.868, 6.356, 19.399], [8.9, 2.187, 24.071], [1.899, 7.44, 24.076], [0.786, 0.555, 18.334], [5.733, 4.356, 18.956], [0.15, 4.777, 22.973], [5.401, 8.909, 22.68], [3.651, 4.776, 22.971], [7.15, 0.891, 24.443], [1.008, 7.572, 18.072], [7.15, 4.774, 22.97], [1.898, 6.19, 22.491], [1.9, 2.187, 24.068], [7.151, 10.025, 22.969], [3.65, 3.333, 24.496], [3.364, 3.799, 16.852], [10.399, 9.063, 16.992], [3.209, 4.12, 18.3], [3.544, 10.064, 20.94], [8.303, 6.626, 16.291], [9.796, 7.248, 18.962], [6.144, 3.068, 18.675], [6.194, 1.789, 15.543], [7.172, 5.099, 20.9], [0.68, 4.626, 16.713], [0.452, 0.055, 16.935], [4.557, 4.812, 14.087], [5.729, 2.882, 14.93], [9.908, 1.011, 16.383], [7.634, 1.578, 15.564], [5.432, 0.779, 16.028], [1.747, -0.035, 16.114], [5.161, 8.222, 17.78], [8.193, 0.708, 14.567], [8.431, 9.857, 18.655], [0.649, 6.149, 16.654], [5.384, 4.234, 14.997], [7.907, 9.868, 14.648], [6.664, 5.121, 15.33]]}, "run_times": ["melt and quench of 2 cells with the learned potential PET-MAD, 64 runs (168 atoms): 2,124 to 6,098 s each on 4 vCPUs (AMD EPYC, Intel Xeon).", "r²SCAN relaxation, 128 runs (168 atoms): 118 to 1,279 s each on 16 vCPUs (AMD EPYC, Intel Xeon).", "HSE06 single point, 4 runs (168 atoms): 417 to 1,063 s each on 16 vCPUs (AMD EPYC, Intel Xeon)."]}